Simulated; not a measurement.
{"formula": "Pd2HfIn", "space_group": "Fm-3m", "property": "surface energy and work function", "of": {"face": "(1 0 0)", "terminations": ["2 Pd, with HfIn at 1.64 Å beneath it as cut", "HfIn, with 2 Pd at 1.64 Å beneath it as cut"]}, "method": {"name": "r²SCAN on a slab", "program": "dft", "known_error": "In our r²SCAN tests, work functions were 0.2 eV too low on average and up to 0.7 (37 faces of 16 crystals), and five elements' mean surface energies within 21% of measurement; compounds' are untested."}, "notes": ["The surface stress is rough: in our test on one face of a metal, it went from 0.8 to 1.9 N/m with the mesh and the thickness.", "The cut breaks 18.7 Pd–Hf (2.83 Å), 18.7 Pd–In (2.83 Å), 9.3 Hf–In (3.27 Å) and 9.3 Pd–Pd (3.27 Å) bonds per nm², for the two new faces together.", "The slab's two sides differ, so its energy and stress are their means, and any pair of numbers is in the order of the terminations.", "The slab is bare and stoichiometric. A learned potential (PET-OMat) chose its cut and starting positions, from which r²SCAN relaxed it, with its middle held. A reconstruction may have been missed, and no other thickness was tried.", "The values leave out spin–orbit coupling."], "structure": {"cell": {"a": 6.546}, "sites": [["Pd", "8c", 0.25, 0.25, 0.25], ["Hf", "4a", 0, 0, 0], ["In", "4b", 0.5, 0.5, 0.5]], "relaxed_in": "r²SCAN", "starting_structure": "a calculated one from the Materials Cloud three-dimensional crystals database, as copied in the data set Massive Atomic Diversity", "slab": {"atoms": 20, "thickness_A": 16.4, "surface_cell": {"a": 4.63, "b": 4.63, "gamma": 90.0}}}, "values": {"mean_surface_energy_J_per_m2": 1.83, "work_function_eV": [4.49, 4.03], "mean_tensile_surface_stress_averaged_over_directions_N_per_m": 2.6, "outer_atoms_move_out_from_slab_middle_A": [{"Pd": -0.14}, {"Hf": -0.13, "In": 0.12}]}, "ground_state": {"method": "r²SCAN", "program": "dft", "energy_above_hull_meV_per_atom": 0, "magnetic_order": "none"}, "notes_on_the_results": {"notes": ["Another cut of this face gives 1.81 J/m²."]}, "run_times": {"this_property": ["The learned potential PET-OMat, first guess at the structure, which DFT may not use (4 atoms): 9 s on 4 vCPUs (AMD EPYC).", "The learned potential PET-OMat, screening and relaxations of candidate slabs, 3 runs (at most 112 atoms): from 20 s (1 face) to 68 s (8 faces) on 16 vCPUs, summing to 2.2 min.", "r²SCAN relaxation in a fixed cell, 5 runs (cell with vacuum): from 15 s (16 atoms, 64 k-points, 5 steps) to 1.9 min (40 atoms, 36 k-points, 5 steps) on 16 vCPUs (AMD EPYC), summing to 5.2 min.", "r²SCAN single point, 5 runs: from 29 s (20 atoms, 144 k-points, cell with vacuum) to 98 s (40 atoms, 81 k-points, cell with vacuum) on 16 vCPUs (AMD EPYC), summing to 5.4 min.", "r²SCAN single point, 5 runs: from 44 s (4 atoms, 2,592 k-points) to 77 s (4 atoms, 3,132 k-points) on 4 vCPUs (AMD EPYC), summing to 5.0 min.", "Together these used 3.8 vCPU-hours.", "These runs were for 5 cuts of its faces together."]}}